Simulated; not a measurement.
{"material": "amorphous C₂₈N₂₇Si₂₆B₁₉ at 2.899 g/cm³", "family": "covalent amorphous films", "design": {"base": "Si", "second": "N", "second_percent": 27, "third": "C", "third_percent": 28, "fourth": "B", "fourth_percent": 19, "packing": 98}, "nominal_atomic_percent": {"B": 19.0, "C": 28.0, "N": 27.0, "Si": 26.0}, "method": "One cell of this glass, which learned potentials quenched from the melt and DFT then relaxed. One cell's values scatter about the glass's. Springs hindered gas molecules from forming while it was hot, and where there is Si they also hinder any O from bonding to C or H. The density is an input. So fast a quench leaves far more dangling bonds than a real film has, and the composition may really crystallise or unmix. VASP then calculated the cells in r²SCAN+rVV10 at one k-point, without spin. A cell counts as relaxed if no force is over 0.15 eV/Å. A learned potential proposes how the ions follow a strain or a field, and directions in which it slides are pinned. That can leave one cell's modulus a fifth too high. The moduli are Voigt's averages, an upper bound. Neighbours are counted within 0.4 Å of the sum of their covalent radii but not across four-membered rings, and their means are over the atoms other than hydrogen. The mean bond length averages each kind of bond's median, and leaves out bonds to hydrogen. The formation energy is from the elements' crystals and molecules, whose runs had their own cutoff and k-meshes, with no correction. The electrons' responses are plain r²SCAN's. The spectrum is of independent electrons on a finer mesh, with the empty bands raised by HSE06's shift. The index is at 633 nm, from ε∞ in a finite field, with that spectrum's dispersion. A defect's absorption can pull a cell's index below √ε∞.", "check_against_measurements": {"summary": "Against measurements on deposited films, at their measured densities, this method's mean error, and its root-mean-square error in a change, were: Young's modulus 15% high and 31% (9 cases, and 4 with no value); index 31% high and 76% (10 cases, and 7 with no value); dielectric constant κ 4% low and 23% (13 cases, and 1 with no value). Over amorphous materials of all sorts, they were 1% high and 2% for 50 bond lengths, and 1% high and 13% for 53 coordination numbers. The index did no better than predicting no change. No formation energy or thermal conductivity was compared.", "properties": {"Young's modulus": {"bar": "missed, with an error in a change of 31%, against a bar of 22% and 143% for predicting no change", "least_change_taken_as_resolved": "37%"}, "dielectric constant κ": {"bar": "missed, with an error in a change of 23%, against a bar of 15% and 40% for predicting no change", "least_change_taken_as_resolved": "27%"}, "mean bond length": {"bar": "missed, with an error in a change of 2.7% among films, against a bar of 2% and 22% for predicting no change", "least_change_taken_as_resolved": "4%"}, "mean coordination number": {"bar": "missed, with an error in a change of 13% (15% among films), against a bar of 10% and 69% for predicting no change", "least_change_taken_as_resolved": "17%"}}, "failed": {"refractive index": "an error in a change of 76%, against a bar of 3.5% and 18% for predicting no change"}}, "atoms_in_the_cell": {"B": 19, "C": 28, "N": 27, "Si": 26}, "density_g_per_cm3": 2.899, "youngs_modulus_gpa": 296.801, "mean_coordination": 3.58, "mean_bond_length_angstrom": 1.698, "formation_energy_ev_per_atom": -0.343, "pressure_gpa": 5.497, "refractive_index": 2.598, "bulk_modulus_gpa": 220.036, "shear_modulus_gpa": 116.375, "electronic_dielectric_constant": 6.013, "hse06_gap_between_levels_at_gamma_ev": 1.685, "failures": [], "structure_from_the_learned_potential": {"cubic_cell_side_angstrom": 9.814, "positions_angstrom": {"B": [[6.359, 2.966, 4.77], [1.838, 8.016, 7.501], [8.911, 3.234, 1.161], [3.124, 6.807, 0.918], [1.379, 0.135, 5.949], [7.098, 6.797, 2.58], [8.529, 7.88, 5.516], [2.345, 0.72, 4.615], [8.507, 5.677, 6.8], [3.759, 0.042, 0.629], [7.293, 1.479, 9.519], [6.533, 5.735, 4.767], [2.12, 3.166, 9.332], [8.998, 4.063, 9.15], [3.432, 5.308, 8.688], [6.302, 3.318, 2.277], [4.753, 7.532, 7.374], [0.736, 1.837, 7.413], [0.474, 1.339, 0.004]], "C": [[9.313, 6.919, 6.309], [1.898, 7.475, 0.161], [0.164, 1.914, 1.455], [7.709, 8.772, 8.597], [0.408, 7.353, 7.494], [7.107, 5.305, 6.155], [5.562, 2.562, 3.471], [7.857, 3.273, 2.389], [2.523, 0.228, 1.457], [5.052, 0.837, 0.99], [3.787, 8.836, 9.249], [0.292, 6.282, 8.471], [5.176, 8.49, 6.209], [2.525, 8.141, 8.806], [6.0, 6.696, 3.708], [5.057, 8.202, 8.769], [6.24, 2.077, 6.006], [7.961, 2.896, 9.466], [7.78, 8.852, 4.893], [9.578, 4.523, 0.686], [7.016, 1.085, 6.444], [2.279, 2.208, 3.823], [9.36, 5.08, 8.003], [0.867, 6.459, 9.703], [6.992, 4.342, 4.916], [0.126, 0.454, 6.836], [5.757, 1.278, 9.711], [0.39, 5.688, 0.996]], "N": [[5.085, 9.365, 3.406], [5.598, 3.854, 1.153], [1.106, 2.196, 8.815], [0.925, 2.864, 6.456], [7.711, 0.018, 9.7], [0.023, 4.326, 4.32], [5.398, 3.732, 8.107], [2.201, 8.696, 6.246], [3.742, 4.658, 2.941], [6.607, 5.74, 9.024], [2.404, 9.204, 3.835], [7.497, 0.497, 2.473], [4.212, 6.035, 7.427], [1.748, 5.408, 6.138], [3.524, 6.67, 4.792], [3.859, 1.327, 7.268], [3.634, 7.323, 2.152], [7.008, 7.646, 1.369], [4.028, 3.848, 5.65], [0.389, 9.77, 9.483], [3.685, 5.627, 0.262], [0.979, 6.894, 3.902], [9.249, 1.643, 4.368], [8.323, 6.131, 2.958], [2.495, 4.228, 8.387], [9.571, 8.433, 1.895], [2.724, 3.07, 0.833]], "Si": [[6.626, 7.406, 9.511], [3.913, 4.242, 1.279], [3.407, 5.437, 5.942], [5.992, 8.386, 4.52], [6.46, 4.001, 9.5], [0.713, 2.765, 4.736], [2.212, 7.794, 4.667], [4.637, 0.52, 8.52], [4.753, 2.76, 6.835], [8.0, 9.066, 1.427], [5.819, 0.886, 2.664], [1.11, 8.965, 0.965], [3.561, 8.997, 2.646], [8.295, 4.508, 3.596], [0.008, 6.822, 2.469], [1.165, 4.33, 7.294], [0.511, 5.775, 5.062], [8.688, 1.675, 2.744], [1.95, 1.936, 1.975], [3.715, 0.089, 5.975], [3.844, 3.242, 3.985], [5.898, 5.279, 7.531], [6.409, 9.347, 7.353], [4.272, 6.251, 3.323], [8.567, 0.597, 5.55], [9.501, 9.026, 8.12]]}}, "structure_relaxed_by_dft": {"cubic_cell_side_angstrom": 9.814, "positions_angstrom": {"B": [[6.381, 2.991, 4.767], [1.885, 7.972, 7.507], [8.896, 3.262, 1.199], [3.093, 6.833, 0.92], [1.423, 0.114, 5.976], [7.089, 6.783, 2.542], [8.482, 7.836, 5.587], [2.399, 0.749, 4.646], [8.483, 5.687, 6.816], [3.726, 0.069, 0.59], [7.329, 1.511, 9.524], [6.545, 5.755, 4.735], [2.102, 3.164, 9.332], [9.092, 4.039, 9.137], [3.366, 5.361, 8.698], [6.29, 3.336, 2.284], [4.64, 7.559, 7.377], [0.733, 1.826, 7.416], [0.453, 1.333, 0.004]], "C": [[9.334, 6.89, 6.307], [1.882, 7.486, 0.18], [0.133, 1.916, 1.447], [7.752, 8.754, 8.551], [0.425, 7.357, 7.485], [7.084, 5.344, 6.153], [5.558, 2.583, 3.475], [7.834, 3.265, 2.399], [2.509, 0.253, 1.468], [5.018, 0.903, 0.967], [3.767, 8.819, 9.306], [0.293, 6.294, 8.479], [5.111, 8.471, 6.186], [2.559, 8.103, 8.799], [5.991, 6.688, 3.666], [5.07, 8.279, 8.708], [6.253, 2.105, 5.981], [7.988, 2.919, 9.436], [7.636, 8.859, 5.136], [9.632, 4.487, 0.693], [7.061, 1.164, 6.486], [2.29, 2.211, 3.838], [9.352, 5.084, 8.006], [0.863, 6.459, 9.706], [7.008, 4.366, 4.915], [0.163, 0.435, 6.831], [5.813, 1.292, 9.735], [0.403, 5.682, 0.993]], "N": [[5.04, 9.382, 3.387], [5.602, 3.897, 1.159], [1.098, 2.18, 8.811], [0.911, 2.859, 6.459], [7.685, 0.0, 9.646], [0.032, 4.321, 4.317], [5.394, 3.703, 8.113], [2.224, 8.673, 6.254], [3.722, 4.658, 2.935], [6.589, 5.748, 8.993], [2.38, 9.228, 3.862], [7.456, 0.474, 2.48], [4.221, 6.048, 7.425], [1.75, 5.378, 6.135], [3.519, 6.655, 4.794], [3.948, 1.235, 7.332], [3.587, 7.335, 2.167], [7.007, 7.631, 1.334], [4.049, 3.838, 5.661], [0.394, 9.762, 9.492], [3.665, 5.66, 0.26], [0.978, 6.907, 3.903], [9.282, 1.614, 4.348], [8.319, 6.147, 2.975], [2.49, 4.227, 8.392], [9.553, 8.451, 1.919], [2.7, 3.082, 0.842]], "Si": [[6.633, 7.422, 9.465], [3.897, 4.257, 1.263], [3.406, 5.424, 5.95], [5.896, 8.363, 4.494], [6.475, 3.999, 9.497], [0.733, 2.763, 4.734], [2.221, 7.794, 4.673], [4.792, 0.394, 8.563], [4.756, 2.714, 6.855], [7.993, 9.071, 1.394], [5.777, 0.917, 2.657], [1.109, 8.963, 0.976], [3.506, 9.012, 2.642], [8.299, 4.503, 3.59], [0.009, 6.826, 2.458], [1.152, 4.317, 7.314], [0.522, 5.773, 5.056], [8.659, 1.663, 2.74], [1.924, 1.944, 1.99], [3.741, 0.084, 5.994], [3.846, 3.245, 3.98], [5.862, 5.247, 7.52], [6.616, 9.247, 7.082], [4.245, 6.249, 3.307], [8.6, 0.661, 5.59], [9.558, 8.992, 8.123]]}}, "run_times": ["melt and quenches on learned NEPs in LAMMPS, and an anneal on PET-MAD-S 1.6, 6 runs (100 atoms): 6,763 to 7,743 s each on 4 vCPUs (AMD EPYC).", "r²SCAN+rVV10 relaxation in VASP, 6 runs (100 atoms): 355 to 1,908 s each on 16 vCPUs (AMD EPYC, Intel Xeon).", "r²SCAN response to a field in VASP, 3 runs (100 atoms): 515 to 1,527 s each on 16 vCPUs (AMD EPYC, Intel Xeon).", "r²SCAN+rVV10 force constants in VASP, 2 runs (100 atoms): 612 to 2,562 s each on 16 vCPUs (AMD EPYC).", "r²SCAN+rVV10 elastic constants in VASP, 5 runs (100 atoms): 441 to 1,913 s each on 16 vCPUs (AMD EPYC, Intel Xeon).", "HSE06 levels in VASP, 4 runs (100 atoms): 92 to 521 s each on 16 vCPUs (AMD EPYC).", "r²SCAN optical spectrum in VASP, 4 runs (100 atoms): 211 to 858 s each on 16 vCPUs (AMD EPYC, Intel Xeon).", "r²SCAN+rVV10 force constants in VASP, with no result: 537 s on 16 vCPUs (AMD EPYC).", "r²SCAN response to a field in VASP, with no result: 67 s on 16 vCPUs (AMD EPYC)."]}